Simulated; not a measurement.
{"material": "amorphous SiO₂/largely crystalline HfO₂ with an oxide layer of 75% Ge and 25% Ca", "family": "dipole layers between amorphous silica and largely crystalline hafnia", "design": {"dopant": "Ge", "codopant": "Ca", "share": 25}, "added_cations_1e14_per_cm2": {"Ca": 1.81, "Ge": 5.44}, "method": "Learned potentials made this structure. NEP89 quenched the two films, and PET-MAD relaxed them, and then, with every mass set to 25 u, melted the middle of the stack at 5000 K, held it at 3200 K for 4.5 ps, cooled it to 1400 K in 9 ps and then to 100 K, and relaxed it. r²SCAN at 500 eV (PAW, Γ point, dipole correction) then relaxed it for up to 12 steps, towards 0.12 eV/Å. Atoms tagged 0 stayed where the potentials put them, and those tagged 2 moved as one body. The undoped stacks' and crystalline oxides' values were calculated beforehand in the DFT code, with the same PAW files. A threshold shift is the vacuum step of a blank, which is the same stack with a layer of HfO₂, less this stack's.", "check_against_measurements": "This method missed its check: for six elements, differences between mean shifts were 0.32 V off, where 0.25 was allowed and predicting no change gives 0.44. That supports a large change's direction, and not its size. The other quantities are unchecked. No measured shift was compared for Ca. No measured shift was compared for Ge.", "limits": "There is no silicon channel, gate metal or fixed charge, and the layer was put at the interface by hand. The potentials have no explicit long-range electrostatics. PET-MAD's energies favour large dipoles more than r²SCAN's do, so it probably exaggerates differences between layers. The slab's free faces can set its gap. The melt's height is fixed by an assumed volume for each oxide, which the added thickness mostly repeats.", "note": "This is one small glass. Its step scatters from glass to glass by 0.6 to 1.2 V, depending on the layer, so only the mean of many is a prediction. A state's shares are as the DFT code divides it among the atoms, and another division would give other shares.", "zero_of_the_shifts": "The blank only adds HfO₂ to HfO₂, which should shift nothing, yet its vacuum step lies 0.26 ± 0.05 V from that of the stack with no layer, for an unknown cause. So the zero of these shifts is unsure by about that much, and those from the blank were mostly more negative than the measured ones. This layer's mean shift is negative from the blank and positive from the stack with no layer, so the calculation doesn't show which way it moves a threshold.", "threshold_shift_of_all_cells_V": {"mean": -0.26, "standard_error": 0.087, "cells": 128, "mean_from_the_stack_with_no_layer": 0.005}, "r2SCAN": {"vacuum_step_hafnia_less_silica_eV": -1.509, "slab_gap_eV": 2.493, "highest_filled_state_shares": {"O": 0.94, "Si": 0.01, "Hf": 0.0, "Ca": 0.02, "Ge": 0.03}, "lowest_empty_state_shares": {"O": 0.52, "Si": 0.01, "Hf": 0.04, "Ca": 0.0, "Ge": 0.43}, "threshold_shift_V": 0.008, "largest_force_left_eV_per_angstrom": 0.111, "dopants": {"Ca": {"effective_coordination_number": 4.39, "oxygen_bond_angstrom": 2.317, "share_of_its_oxygens_on_Si": 0.14, "share_of_its_oxygens_on_Hf": 0.57}, "Ge": {"effective_coordination_number": 3.93, "oxygen_bond_angstrom": 1.757, "share_of_its_oxygens_on_Si": 0.39, "share_of_its_oxygens_on_Hf": 0.52}}, "Si_O_Si_bridges": 43, "oxygens_on_one_Si": 10, "O_O_bonds": 0}, "structure_from_the_learned_potentials": {"cell_angstrom": [10.5, 10.5, 29.0], "elements": "O Si O O O O Si O O O Si O O O Si O O Si O Si O Si O O O Si O Si Si O Si Si O O O O Si O O O O O Si O O O O O Si Si Si Si O O O O O O O O Si O O Si Si Si O O Si O Si O O Hf O Hf Hf Hf Hf O Hf O Hf Hf O O Hf O Hf O Hf O Hf O O Hf O O O Hf O Hf O O O O O O O O O O Hf O O O O O O O O O O O Hf Hf Hf O Hf O O Hf O O O O Hf O Hf O Hf O O O O O Ca O Ge Ge O Ge O O Ge O O O O Ca O Ge O O Ge O", "tags": "0101000010011010010001010111010000100011110111101101010110111110100100111122112212211212121122221111122122211221212221111222122111121211122221211111111111111111111111", "positions_angstrom": [[2.121, 7.28, 5.315], [6.056, 8.717, 9.995], [10.264, 1.556, 8.05], [4.802, 5.028, 13.777], [2.691, 8.242, 7.805], [8.355, 8.876, 6.87], [4.831, 10.38, 6.199], [0.05, 10.174, 6.09], [1.089, 2.994, 12.863], [6.27, 8.581, 8.438], [0.687, 0.964, 6.827], [3.109, 9.714, 12.412], [1.426, 2.804, 10.09], [10.127, 7.461, 5.687], [9.967, 7.793, 12.88], [0.096, 8.623, 8.102], [5.405, 4.219, 6.465], [6.132, 5.727, 10.113], [1.073, 3.748, 7.655], [0.381, 2.865, 8.81], [3.674, 9.359, 5.621], [8.849, 2.628, 10.9], [3.021, 3.514, 5.792], [6.265, 7.262, 10.609], [0.8, 4.905, 5.332], [2.738, 6.332, 15.497], [7.316, 5.428, 13.167], [4.153, 5.02, 12.278], [0.868, 6.426, 5.899], [5.318, 4.892, 11.191], [1.425, 3.586, 6.08], [3.498, 0.993, 8.422], [4.831, 1.484, 5.725], [4.603, 10.494, 7.792], [7.013, 9.904, 10.524], [6.742, 6.724, 6.708], [9.913, 8.779, 6.64], [4.023, 2.496, 8.024], [3.225, 0.733, 10.001], [1.11, 5.128, 11.256], [5.158, 0.782, 11.753], [8.955, 3.808, 12.018], [6.857, 8.356, 6.952], [3.294, 6.392, 11.936], [1.028, 7.527, 12.52], [9.494, 3.285, 9.564], [7.664, 5.241, 10.37], [1.055, 6.288, 7.518], [1.759, 6.603, 11.408], [8.307, 5.295, 11.899], [1.317, 7.613, 8.408], [9.194, 0.369, 12.78], [0.813, 2.128, 5.677], [9.57, 9.304, 12.438], [2.126, 0.716, 7.569], [3.259, 3.733, 11.866], [10.042, 4.565, 14.849], [6.137, 9.443, 5.956], [7.301, 2.088, 10.689], [1.574, 7.337, 9.97], [3.961, 10.354, 11.147], [0.663, 9.588, 16.152], [3.024, 7.702, 14.635], [5.452, 5.758, 7.079], [6.75, 0.743, 11.414], [3.242, 7.932, 6.287], [4.287, 6.706, 6.472], [4.535, 9.072, 10.38], [4.372, 2.923, 6.481], [5.309, 5.519, 8.685], [1.688, 3.616, 11.494], [9.177, 6.663, 12.026], [9.626, 1.794, 17.921], [0.682, 5.718, 18.211], [2.456, 3.426, 21.663], [4.206, 4.84, 22.149], [2.466, 8.361, 19.577], [9.423, 3.232, 19.512], [4.206, 10.088, 22.163], [5.96, 5.952, 21.869], [6.05, 8.707, 19.586], [9.454, 3.422, 21.668], [0.706, 4.838, 22.149], [4.088, 0.577, 18.231], [5.89, 5.062, 18.167], [2.455, 0.7, 21.867], [9.312, 8.386, 19.502], [4.204, 8.714, 23.634], [0.706, 0.469, 18.362], [7.702, 3.465, 23.622], [5.934, 1.078, 15.176], [4.736, 1.508, 16.63], [9.456, 2.172, 23.251], [2.455, 8.674, 21.679], [4.202, 3.468, 23.62], [0.707, 10.086, 22.163], [3.932, 6.012, 16.56], [9.701, 7.684, 14.49], [7.479, 2.144, 19.336], [7.696, 5.829, 17.37], [0.502, 7.329, 19.535], [7.708, 4.838, 22.153], [0.705, 6.272, 23.68], [7.768, 9.838, 20.072], [4.206, 1.029, 23.68], [5.953, 3.428, 21.665], [5.953, 8.676, 21.68], [0.591, 4.575, 19.998], [7.735, 4.529, 20.093], [0.706, 1.028, 23.681], [0.708, 3.467, 23.62], [4.409, 2.163, 19.461], [2.456, 7.419, 23.259], [2.34, 1.603, 18.073], [7.711, 6.272, 23.683], [9.456, 0.695, 21.872], [5.958, 0.7, 21.869], [9.396, 9.771, 18.095], [1.348, 6.747, 16.334], [1.981, 4.245, 17.87], [0.756, 9.787, 20.01], [9.457, 5.95, 21.865], [9.454, 8.672, 21.678], [4.206, 6.273, 23.679], [5.983, 3.536, 19.592], [7.704, 10.086, 22.165], [5.956, 2.176, 23.25], [2.331, 5.105, 14.525], [2.35, 3.142, 19.436], [0.639, 2.018, 19.837], [1.225, 2.473, 15.526], [2.457, 2.177, 23.249], [4.209, 9.774, 20.058], [2.454, 5.952, 21.864], [2.542, 9.618, 18.077], [9.559, 7.146, 17.283], [7.85, 0.61, 18.098], [7.706, 1.027, 23.685], [9.457, 7.418, 23.259], [0.706, 8.714, 23.634], [5.958, 7.421, 23.26], [4.664, 7.41, 19.07], [7.701, 8.712, 23.636], [7.253, 4.608, 15.821], [7.588, 7.368, 19.044], [7.137, 9.832, 15.257], [1.498, 0.588, 14.579], [2.534, 6.505, 18.762], [1.048, 3.856, 14.486], [6.567, 8.298, 14.954], [9.824, 0.892, 14.125], [0.028, 7.997, 16.021], [9.318, 4.625, 17.97], [6.78, 7.18, 16.172], [4.181, 5.859, 18.35], [9.606, 1.288, 11.464], [7.535, 0.505, 12.817], [7.431, 1.52, 16.427], [6.009, 10.08, 18.111], [9.274, 2.654, 15.699], [5.553, 8.054, 13.558], [3.966, 8.876, 13.771], [6.266, 2.706, 14.087], [4.098, 4.671, 19.859], [6.407, 4.428, 14.28], [4.289, 10.269, 14.734]]}, "structure_after_r2SCAN": {"cell_angstrom": [10.5, 10.5, 29.0], "elements": "O Si O O O O Si O O O Si O O O Si O O Si O Si O Si O O O Si O Si Si O Si Si O O O O Si O O O O O Si O O O O O Si Si Si Si O O O O O O O O Si O O Si Si Si O O Si O Si O O Hf O Hf Hf Hf Hf O Hf O Hf Hf O O Hf O Hf O Hf O Hf O O Hf O O O Hf O Hf O O O O O O O O O O Hf O O O O O O O O O O O Hf Hf Hf O Hf O O Hf O O O O Hf O Hf O Hf O O O O O Ca O Ge Ge O Ge O O Ge O O O O Ca O Ge O O Ge O", "tags": "0101000010011010010001010111010000100011110111101101010110111110100100111122112212211212121122221111122122211221212221111222122111121211122221211111111111111111111111", "positions_angstrom": [[2.121, 7.28, 5.315], [5.998, 8.738, 9.979], [10.264, 1.556, 8.05], [4.593, 5.197, 13.771], [2.691, 8.242, 7.805], [8.355, 8.876, 6.87], [4.831, 10.38, 6.199], [0.05, 10.174, 6.09], [0.965, 2.976, 12.818], [6.27, 8.581, 8.438], [0.687, 0.964, 6.827], [2.886, 9.717, 12.249], [1.394, 2.818, 10.092], [10.127, 7.461, 5.687], [9.727, 7.845, 12.758], [0.096, 8.623, 8.102], [5.405, 4.219, 6.465], [6.047, 5.76, 10.125], [1.073, 3.748, 7.655], [0.381, 2.865, 8.81], [3.674, 9.359, 5.621], [8.726, 2.66, 10.8], [3.021, 3.514, 5.792], [6.229, 7.295, 10.616], [0.8, 4.905, 5.332], [2.359, 6.445, 15.34], [7.142, 5.444, 13.104], [3.985, 5.131, 12.265], [0.868, 6.426, 5.899], [5.152, 4.998, 11.188], [1.425, 3.586, 6.08], [3.498, 0.993, 8.422], [4.831, 1.484, 5.725], [4.603, 10.494, 7.792], [6.909, 9.965, 10.487], [6.742, 6.724, 6.708], [9.913, 8.779, 6.64], [4.023, 2.496, 8.024], [3.156, 0.765, 9.974], [0.964, 5.146, 11.256], [5.032, 0.768, 11.75], [8.82, 3.786, 11.975], [6.857, 8.356, 6.952], [3.114, 6.485, 11.936], [0.799, 7.555, 12.491], [9.464, 3.318, 9.512], [7.539, 5.19, 10.356], [1.055, 6.288, 7.518], [1.58, 6.636, 11.413], [8.176, 5.275, 11.881], [1.317, 7.613, 8.408], [9.052, 0.404, 12.649], [0.813, 2.128, 5.677], [9.373, 9.341, 12.263], [2.126, 0.716, 7.569], [3.135, 3.811, 11.886], [9.721, 4.652, 14.558], [6.137, 9.443, 5.956], [7.163, 2.139, 10.594], [1.496, 7.358, 9.972], [3.852, 10.344, 11.092], [0.275, 9.71, 16.023], [2.653, 7.823, 14.514], [5.452, 5.758, 7.079], [6.617, 0.807, 11.354], [3.242, 7.932, 6.287], [4.287, 6.706, 6.472], [4.465, 9.083, 10.325], [4.372, 2.923, 6.481], [5.309, 5.519, 8.685], [1.581, 3.648, 11.487], [8.998, 6.672, 11.925], [9.187, 1.872, 17.669], [0.275, 5.825, 18.014], [2.003, 3.526, 21.392], [3.753, 4.941, 21.878], [2.048, 8.478, 19.324], [8.996, 3.302, 19.25], [3.753, 10.188, 21.892], [5.507, 6.053, 21.598], [5.608, 8.818, 19.325], [9.002, 3.523, 21.396], [0.253, 4.938, 21.878], [3.665, 0.683, 17.955], [5.433, 5.139, 17.944], [2.003, 0.801, 21.596], [8.881, 8.484, 19.244], [3.752, 8.814, 23.363], [0.269, 0.549, 18.063], [7.249, 3.565, 23.351], [5.538, 1.183, 14.966], [4.329, 1.685, 16.39], [9.004, 2.272, 22.98], [2.002, 8.774, 21.408], [3.75, 3.569, 23.349], [0.254, 10.186, 21.892], [3.543, 6.16, 16.398], [9.326, 7.8, 14.347], [7.046, 2.237, 19.077], [7.297, 5.875, 17.288], [0.075, 7.44, 19.324], [7.255, 4.938, 21.881], [0.253, 6.372, 23.409], [7.324, 9.948, 19.8], [3.754, 1.13, 23.408], [5.5, 3.528, 21.394], [5.501, 8.776, 21.408], [0.166, 4.658, 19.75], [7.297, 4.652, 19.779], [0.254, 1.128, 23.41], [0.256, 3.567, 23.349], [3.975, 2.251, 19.206], [2.003, 7.519, 22.987], [1.91, 1.687, 17.824], [7.259, 6.372, 23.412], [9.003, 0.795, 21.6], [5.505, 0.801, 21.598], [8.942, 9.853, 17.826], [0.944, 6.85, 16.136], [1.614, 4.373, 17.644], [0.32, 9.896, 19.726], [9.004, 6.051, 21.594], [9.001, 8.772, 21.407], [3.753, 6.374, 23.407], [5.543, 3.601, 19.332], [7.252, 10.186, 21.894], [5.504, 2.276, 22.979], [2.02, 5.195, 14.377], [1.922, 3.223, 19.183], [0.201, 2.11, 19.564], [0.842, 2.598, 15.469], [2.004, 2.277, 22.977], [3.772, 9.896, 19.793], [2.002, 6.053, 21.593], [2.162, 9.696, 17.8], [9.164, 7.255, 17.124], [7.418, 0.696, 17.833], [7.254, 1.127, 23.413], [9.005, 7.519, 22.987], [0.253, 8.814, 23.363], [5.505, 7.522, 22.989], [4.236, 7.497, 18.879], [7.248, 8.813, 23.365], [6.971, 4.6, 15.734], [7.145, 7.467, 18.833], [6.745, 9.912, 15.144], [1.316, 0.742, 14.511], [2.106, 6.605, 18.583], [0.749, 3.934, 14.37], [6.288, 8.348, 14.805], [9.67, 0.92, 13.995], [-0.36, 8.12, 15.875], [8.959, 4.7, 17.733], [6.476, 7.194, 15.989], [3.74, 5.943, 18.162], [9.474, 1.305, 11.331], [7.408, 0.602, 12.748], [7.029, 1.641, 16.182], [5.567, 10.175, 17.833], [8.905, 2.757, 15.456], [5.24, 8.144, 13.429], [3.653, 8.936, 13.663], [5.931, 2.794, 13.871], [3.663, 4.755, 19.642], [6.159, 4.49, 14.189], [3.879, 10.367, 14.6]]}, "run_times": ["melt and quench of 2 cells with the learned potential PET-MAD, 64 runs (166 atoms): 2,285 to 4,811 s each on 4 vCPUs (AMD EPYC, Intel Xeon).", "r²SCAN relaxation, 128 runs (166 atoms): 95 to 694 s each on 16 vCPUs (AMD EPYC, Intel Xeon).", "HSE06 single point, 4 runs (166 atoms): 393 to 558 s each on 16 vCPUs (AMD EPYC)."]}